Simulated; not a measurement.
{"formula": "Na3Er2BiTe6", "space_group": "C2/m", "property": "effective masses", "method": {"name": "r²SCAN+rVV10 without spin–orbit coupling or phonons, as the bare bands' conductivity masses, averaged over each edge's carriers at 300 K", "program": "Our DFT code and BoltzTraP2 26.3.1", "known_error": "Without spin–orbit coupling, masses in compounds of Tl, Pb, Bi, Po or At can be far off, and in our tests on two lead chalcogenides were about four times the measured ones or more."}, "notes": ["A carrier's mass is the harmonic mean over directions.", "The distance to the next band is the least at one k-point, among the states within 0.1 eV of the edge.", "Spin–orbit coupling on its heavy atoms can change the masses markedly.", "Real 4f levels, which are left out, can lie within the gap, and then take the place of a band edge.", "Coordinates of k are in the reciprocal axes of the conventional cell.", "The remaining notes are on the crystal's structure and ground state.", "Er is calculated as trivalent, with its 4f electrons held in the core, so their moment and levels are left out. Its PAW file is pslibrary's, regenerated with an added f projector that was set by agreement with VASP.", "Without spin–orbit coupling, the gap in r²SCAN+rVV10 of a compound of Pb, Bi or Po can be far wider than the real one, as it is in PbTe and Bi₂Te₃.", "With spin–orbit coupling a gap in r²SCAN+rVV10 is usually too narrow, so it needn't be nearer the real one than the gap without.", "The ground state's values with spin–orbit coupling are our DFT code's without it, plus the changes that VASP finds in r²SCAN, since our DFT code can't add it with our PAW files that hold 4f electrons in the core."], "caution": "The crystal's structure or ground state is in some doubt; see the notes after the results.", "values": {"electron_mass_mₑ": 0.81, "electron_masses_by_direction_mₑ": {"at 20° from the normal to the ab plane": 0.64, "along b": 0.92, "at 20° from a": 0.93}, "electron_density_of_states_mass_mₑ": 1.3, "effective_density_of_conduction_states_at_300_K_per_cm3": 3.9e+19, "conduction_bottom_at": "zone-boundary point k = (0, 1, 0)", "distance_to_the_next_conduction_band_eV": 0.07, "hole_mass_mₑ": 1.3, "hole_masses_by_direction_mₑ": {"at 7° from a": 0.87, "along b": 1.1, "at 7° from the normal to the ab plane": 2.8}, "hole_density_of_states_mass_mₑ": 2.2, "effective_density_of_valence_states_at_300_K_per_cm3": 8e+19, "valence_top_at": "near k = (0.09, 0, −0.13)", "distance_to_the_next_valence_band_eV": 0.0}, "structure": {"cell": {"a": 7.623, "b": 13.204, "c": 7.85, "beta": 108.88}, "sites": [["Na", "2a", 0, 0, 0], ["Na", "4g", 0, 0.3385, 0], ["Er", "4h", 0, 0.1675, 0.5], ["Bi", "2d", 0, 0.5, 0.5], ["Te", "4i", 0.2379, 0, 0.7334], ["Te", "8j", 0.2484, 0.3303, 0.7355]], "relaxed_in": "r²SCAN+rVV10", "starting_structure": "a calculated one from the Alexandria database"}, "ground_state": {"method": "r²SCAN+rVV10", "program": "our DFT code", "energy_above_hull_meV_per_atom": 5, "magnetic_order_without_4f_moments": "none"}, "notes_on_the_results": {"notes": ["The remaining notes are on the crystal's structure and ground state.", "The ground state's band edges weren't searched for again with spin–orbit coupling, so its gap with that may be too wide."]}, "run_times": {"this_property": ["Our DFT code, r²SCAN+rVV10 single point with band energies, 5 runs (12 atoms, 3×3×3 k-mesh): from 5 s (bands at 52 k-points) to 31 s (bands at 320 k-points) on 16 vCPUs, summing to 89 s.", "Our DFT code, r²SCAN+rVV10 single point with band energies, 2 runs (12 atoms, 3×3×3 k-mesh): 16 s (bands at 1 k-point) and 22 s (bands at 10 k-points) on 4 vCPUs (Intel Xeon).", "BoltzTraP2, band interpolation and Boltzmann transport (12 atoms, 7 bands, 571 irreducible k-points): 24 s on 4 vCPUs (AMD EPYC).", "Together these used 28 vCPU-minutes."]}}